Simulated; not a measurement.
{"formula": "Y4RhIr3", "space_group": "P4/mmm", "property": "orbital make-up of the electronic states", "method": {"name": "r²SCAN, with Löwdin's projections of the states", "program": "our DFT code", "known_error": "In our tests on 61 crystals, our DFT code and VASP agreed within 0.05 eV on a centre and 1 point on a share nine times in ten, but another choice of orbitals often changes a share by 10 to 60% of itself, and typically moves a centre by 0.1 eV, or by 0.3 for an early metal's d and 0.7 for a metal's p."}, "notes": ["Our DFT code projects the states on free atoms' orbitals, made orthogonal by Löwdin's method, and our own script averages over energy, so counts and shares are approximate.", "A shell's centre is the mean energy of the middle 80% of its filled states, over all its element's atoms, and its marks are the means around their 10% and 90% points. Its count includes its share of the bonds, so a formally empty shell has one too.", "Energies are from the Fermi level, and states are counted down to −12 eV, or −17 for Y 4d. A shell may have gaps between its marks, so its centre is a mean and needn't be a level. Weight in a distant band can pull a mark far out, and the centre too.", "Densities of states are of both spins, and are converged to about 5%, except beside narrow peaks and in dips. Those at the Fermi level are averaged over about 0.1 eV, so beside a steep edge they take in its tail.", "The rest of the states lies in shells that aren't named, such as most elements' outer s, or in no orbital, as between the atoms. Most metals' empty p shells aren't projected on, so their neighbours' counts and shares take in part of that weight.", "The d shell of Y is wide enough to take in part of the neighbours' states, so its weight in the filled states and at the Fermi level can be too high.", "These states are calculated without spin–orbit coupling, which would split Ir 5d."], "caution": "The crystal's structure or ground state is in some doubt; see the notes after the results.", "structure": {"cell": {"a": 4.859, "c": 6.758}, "sites": [["Y", "4i", 0, 0.5, 0.2503], ["Rh", "1a", 0, 0, 0], ["Ir", "1b", 0, 0, 0.5], ["Ir", "1c", 0.5, 0.5, 0], ["Ir", "1d", 0.5, 0.5, 0.5]], "relaxed_in": "r²SCAN", "starting_structure": "a calculated one from the Alexandria database"}, "values": {"filled_shells": {"Y 4d": {"electrons_per_atom": 2.1, "centre_eV": -2.78, "lower_mark_eV": -4.4, "upper_mark_eV": -0.9}, "Rh 4d": {"electrons_per_atom": 8.4, "centre_eV": -2.32, "lower_mark_eV": -3.5, "upper_mark_eV": -1.3}, "Ir 5d": {"electrons_per_atom": 8.1, "centre_eV": -2.59, "lower_mark_eV": -3.7, "upper_mark_eV": -1.4}}, "states_at_the_fermi_level_per_eV_per_atom": 0.3, "mean_states_per_eV_per_atom_in_ranges_from_the_fermi_level": {"−1.5 to 0 eV": 0.48, "−0.3 to 0 eV": 0.25, "0 to 0.3 eV": 0.4, "0 to 1.5 eV": 0.55}, "shares_at_the_fermi_level_percent": {"Ir 5d": 41, "Y 4d": 24, "Rh 4d": 17, "the rest": 18}, "states_at_the_fermi_level_per_eV_per_atom_of_its_element": {"Y 4d": 0.14, "Rh 4d": 0.4, "Ir 5d": 0.33}}, "ground_state": {"method": "r²SCAN", "program": "our DFT code", "energy_above_hull_meV_per_atom": 2, "magnetic_order": "ferromagnetic", "kind_of_order_is_decided_in_this_method": false}, "notes_on_the_results": {"notes": ["Within 1.5 eV of the Fermi level the density of states, per eV and atom and averaged over about 0.1 eV, is highest (1.20) at the lower end of that range. Within 1.5 eV of the Fermi level it is lowest (0.24) at −0.10 eV.", "The remaining notes are on the crystal's structure and ground state.", "The magnetic order is undecided, since the lowest states are too close to rank with confidence. DFT often gives a metal weak moments that the real one lacks, so this one's may not be real."]}, "run_times": {"this_property": ["Our DFT code, r²SCAN single point with density of states, 2 runs (8 atoms, 1,960-point k-mesh for the density of states, spin-polarised): 30 s (294 k-points) and 68 s (968 k-points) on 16 vCPUs (AMD EPYC)."]}}